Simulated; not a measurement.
{"formula": "TaV2Au2", "space_group": "I4/mmm", "property": "relaxed structure and formation energy", "method": {"name": "r²SCAN", "program": "our DFT code", "known_error": "On magnetic metals in our tests, it missed measured formation enthalpies by 0.08 eV per atom and volumes by 2% on average. Its competing phases and elements may have used any of our builds. Put on one zero, their energies agreed within 0.13 meV per atom in nine of ten, but about one magnetic run in fifty ended in another state."}, "notes": ["A learned potential took the relaxation's first steps, and DFT finished it. No distortion of lower symmetry was looked for, except any that an order of spins or orbitals brings, so the crystal may be unstable against one.", "The values with spin–orbit coupling rest on a further run, with no atom moved and the spins started along c. All the others leave it out. In our tests on six compounds, our DFT code and VASP differed by 0.01 eV per atom on average in the coupling's effect on the formation energy.", "The hull is built from a list of measured and predicted phases of these elements, in the same method. Most of those were relaxed by a learned potential and then loosely by DFT, which in a few left the potential's cell as it was.", "In our tests the cohesive energies of 22 transition metals missed by 0.4 eV per atom on average, and a compound carries its elements' errors in proportion.", "The states at the Fermi level are averaged over about 0.1 eV.", "The formation energy is relative to bcc Ta, bcc V and fcc Au.", "Our list of phases has no other structure of this formula, so none was compared.", "r²SCAN can give a metal moments that are too large, or that the real one lacks, and can choose the wrong order.", "r²SCAN's large moments on V made several metals' volumes over 5% too large in our tests."], "values": {"formation_energy_eV_per_atom": -0.134, "energy_above_hull_meV_per_atom": 24, "cohesive_energy_eV_per_atom": 4.96, "band_gap_eV": 0.0, "states_at_fermi_level_per_eV_per_atom": 0.57, "unenhanced_sommerfeld_coefficient_mJ_per_K2_per_mol_of_atoms": 1.34, "density_g_per_cm3": 13.84, "volume_Å3_per_atom": 16.24, "magnetic_order": "antiferromagnetic", "kind_of_order_is_decided_in_this_method": true, "net_moment_μB_per_formula_unit": 0.0, "formation_energy_with_spin_orbit_eV_per_atom": -0.151, "band_gap_with_spin_orbit_eV": 0.0, "states_at_fermi_level_with_spin_orbit_per_eV_per_atom": 0.59, "dimensions_of_bonding": 3, "is_polar": false, "nearest_neighbours_Å": {"Ta–V": 2.74, "V–Au": 2.75}, "neighbours": {"Ta": "8 V at 2.74 Å, 2 Au at 2.96 Å and 4 Ta at 3.27 Å", "V": "4 Ta at 2.74 Å, 5 Au (4 at 2.75 and 1 at 3.14 Å) and 5 V (1 at 2.95 and 4 at 3.27 Å)", "Au": "5 V (4 at 2.75 and 1 at 3.14 Å), 8 Au (4 at 2.85 and 4 at 3.27 Å) and 1 Ta at 2.96 Å"}, "lowest_mixture_of_other_formulas": [{"formula": "VAu2", "space_group": "Immm", "share_of_atoms": 0.514, "formation_energy_eV_per_atom": -0.168, "structure_is_from": "the Materials Project"}, {"formula": "TaV2", "space_group": "P6_3/mmc", "share_of_atoms": 0.343, "formation_energy_eV_per_atom": -0.136, "structure_is_by_analogy": true}, {"formula": "Ta3Au2", "space_group": "I4/mmm", "share_of_atoms": 0.143, "formation_energy_eV_per_atom": -0.172, "structure_is_by_analogy": true}], "energy_above_that_mixture_meV_per_atom": 24}, "structure": {"cell": {"a": 3.274, "c": 15.145}, "sites": [["Ta", "2a", 0, 0, 0], ["V", "4e", 0, 0, 0.4028], ["Au", "4e", 0, 0, 0.1952]], "relaxed_in": "r²SCAN", "before_relaxation": {"source": "a calculated one from the Open Quantum Materials Database", "space_group": "I4/mmm", "cell": {"a": 3.234, "c": 15.297}, "sites": [["Ta", "2a", 0, 0, 0], ["V", "4e", 0, 0, 0.4053], ["Au", "4e", 0, 0, 0.193]]}}, "notes_on_the_results": {"notes": ["The TaV₂ in the mixture lies 15 meV per atom below a measured form, which is in space group Fd-3m (COD 1527465)."]}, "run_times": {"relaxation_and_ground_state": ["The learned potential PET-OMat, first guess at the structure, which DFT may not use (5 atoms): 7 s on 4 vCPUs (AMD EPYC).", "Our DFT code, r²SCAN single point, 10 runs: from 6 s (5 atoms, 576 k-points, light settings) to 35 s (10 atoms, 288 k-points, spin-polarised, light settings) on 4 vCPUs (AMD EPYC), summing to 2.6 min.", "Our DFT code, r²SCAN single point (10 atoms, 576 k-points, spin-polarised): 23 s on 16 vCPUs (AMD EPYC).", "Our DFT code, r²SCAN relaxation, 3 runs (5 atoms, 512 k-points): from 8 s (5 steps) to 26 s (spin-polarised, 6 steps) on 4 vCPUs (AMD EPYC), summing to 55 s.", "Our DFT code, r²SCAN relaxation (10 atoms, 280 k-points, spin-polarised, 6 steps): 24 s on 16 vCPUs (AMD EPYC).", "Our DFT code, r²SCAN single point with band energies (10 atoms, 576 k-points, bands at 245 k-points, spin-polarised): 24 s on 16 vCPUs (AMD EPYC).", "Our DFT code, r²SCAN single point with density of states (10 atoms, 189 k-points, 1,512-point k-mesh for the density of states, spin-polarised): 18 s on 16 vCPUs (AMD EPYC).", "Our DFT code, r²SCAN+SOC single point with density of states (10 atoms, 189 k-points, 1,512-point k-mesh for the density of states): 69 s on 16 vCPUs (AMD EPYC).", "Together these used 57 vCPU-minutes."]}}